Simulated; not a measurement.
{"formula": "Zn2GeSiAs4", "space_group": "I-42m", "property": "elastic stiffness", "method": {"name": "r²SCAN, from the stresses under strains of about 2% with the atoms relaxed, at 0 K", "program": "dft", "known_error": "In our tests of r²SCAN on semiconductors and insulators without moments, the bulk modulus was typically 6% from the measured one (167 crystals), and the shear modulus 4%, mostly too high (57)."}, "notes": ["The constants are the independent ones, in Voigt's notation, with x along a and y in the plane of a and b.", "The first three moduli are a polycrystal's, as Hill's means of Reuss's and Voigt's bounds, and they give the sound speeds and the Debye temperature. The hydrostatic bulk modulus is a single crystal's, in the limit of zero pressure. The minimum conductivity is Cahill's estimate of what vibrations alone would carry in the same solid fully disordered, at high temperature, and isn't the crystal's.", "An elastically stable crystal can still have unstable vibrations."], "caution": "The crystal's structure or ground state is in some doubt; see the notes after the results.", "values": {"bulk_modulus_GPa": 73.2, "shear_modulus_GPa": 45.3, "young_modulus_GPa": 113, "poisson_ratio": 0.24, "elastically_stable": true, "elastic_constants_GPa": {"C11": 113, "C12": 52.7, "C13": 52.4, "C33": 119, "C44": 57.5, "C66": 59.6}, "density_g_per_cm3": 5.02, "hydrostatic_bulk_modulus_GPa": 73.2, "bulk_modulus_bounds_GPa": [73.2, 73.2], "shear_modulus_bounds_GPa": [43.2, 47.4], "universal_anisotropy_index": 0.49, "bulk_over_shear_modulus": 1.62, "young_moduli_along_x_y_z_GPa": [79.9, 79.9, 85.6], "linear_compressibilities_along_x_y_z_per_TPa": [4.69, 4.69, 4.28], "longitudinal_sound_speed_km_per_s": 5.16, "transverse_sound_speed_km_per_s": 3.0, "mean_sound_speed_km_per_s": 3.33, "debye_temperature_K": 354, "minimum_lattice_thermal_conductivity_W_per_m_K": 0.79}, "structure": {"cell": {"a": 5.563, "c": 11.353}, "sites": [["Zn", "4d", 0, 0.5, 0.25], ["Ge", "2a", 0, 0, 0], ["Si", "2b", 0, 0, 0.5], ["As", "8i", 0.2434, 0.2434, 0.3743]], "relaxed_in": "r²SCAN", "starting_structure": "a calculated one from the Alexandria database"}, "ground_state": {"method": "r²SCAN", "program": "dft", "energy_above_hull_meV_per_atom": 35, "magnetic_order": "none"}, "notes_on_the_results": {"notes": ["The remaining notes are on the crystal's structure and ground state.", "In r²SCAN, a gap as narrow as this crystal's is often half the real one, or less."]}, "run_times": {"this_property": ["r²SCAN relaxation in a fixed cell for the elastic constants, 4 runs (8 atoms, 12×12×12 k-mesh): from 2.4 min to 3.6 min (both of those: 5 steps) on 16 vCPUs (AMD EPYC), summing to 12 min."]}}